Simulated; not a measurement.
{"formula": "Na10O3Cl4", "space_group": "I4/mmm", "property": "electric field gradients and quadrupole couplings", "method": {"name": "r²SCAN", "program": "dft", "known_error": "In our tests on 74 crystals, 83 quadrupole couplings of various elements lay typically 10% from the measured ones, and within 25% four times in five, though small ones can be far off."}, "notes": ["The gradients are for atoms at rest. Vzz is the tensor's principal value of largest size. A coupling is the size of eQVzz/h, for the isotope's tabulated quadrupole moment Q (Stone, IAEA, INDC(NDS)-0833, 2021). A site's number counts its element's sites in the structure's order.", "The remaining notes are on the crystal's structure and ground state.", "The gap in r²SCAN is typically 20 to 30% too narrow, by our tests."], "structure": {"cell": {"a": 4.445, "c": 31.977}, "sites": [["Na", "4c", 0, 0.5, 0], ["Na", "4e", 0, 0, 0.07], ["Na", "4e", 0, 0, 0.2098], ["Na", "8g", 0, 0.5, 0.1396], ["O", "2a", 0, 0, 0], ["O", "4e", 0, 0, 0.1401], ["Cl", "4e", 0, 0, 0.2948], ["Cl", "4e", 0, 0, 0.4303]], "relaxed_in": "r²SCAN", "starting_structure": "a calculated one from the Alexandria database"}, "values": {"sites": {"Na1": {"Vzz_1e21_V_per_m2": -4.92, "asymmetry": 0.0, "isotope": "23Na", "quadrupole_coupling_size_MHz": 12.4, "highest_NQR_line_MHz": 6.19}, "Na2": {"Vzz_1e21_V_per_m2": -4.73, "asymmetry": 0.0, "isotope": "23Na", "quadrupole_coupling_size_MHz": 11.9, "highest_NQR_line_MHz": 5.94}, "Na3": {"Vzz_1e21_V_per_m2": -2.96, "asymmetry": 0.0, "isotope": "23Na", "quadrupole_coupling_size_MHz": 7.43, "highest_NQR_line_MHz": 3.72}, "Na4": {"Vzz_1e21_V_per_m2": -4.86, "asymmetry": 0.01, "isotope": "23Na", "quadrupole_coupling_size_MHz": 12.2, "highest_NQR_line_MHz": 6.11}, "O1": {"Vzz_1e21_V_per_m2": 0.181, "asymmetry": 0.0, "isotope": "17O", "quadrupole_coupling_size_MHz": 0.112, "highest_NQR_line_MHz": 0.034}, "O2": {"Vzz_1e21_V_per_m2": 0.5, "asymmetry": 0.0, "isotope": "17O", "quadrupole_coupling_size_MHz": 0.309, "highest_NQR_line_MHz": 0.093}, "Cl1": {"Vzz_1e21_V_per_m2": -0.122, "asymmetry": 0.0, "Vzz_axis": "along c (towards a neighbouring Na)", "isotope": "35Cl", "quadrupole_coupling_size_MHz": 0.241, "highest_NQR_line_MHz": 0.121}, "Cl2": {"Vzz_1e21_V_per_m2": -0.13, "asymmetry": 0.0, "Vzz_axis": "along c", "isotope": "35Cl", "quadrupole_coupling_size_MHz": 0.257, "highest_NQR_line_MHz": 0.128}}}, "ground_state": {"method": "r²SCAN", "program": "dft", "energy_above_hull_meV_per_atom": 11, "magnetic_order": "none"}, "notes_on_the_results": {"notes": ["By Löwdin's projections, Cl1's p orbital along the axis of Vzz holds 1.91 electrons, and the two across it 1.92 each on average; Cl2's p orbital along the axis of Vzz holds 1.91 electrons, and the two across it 1.91 each on average. These counts move charge from anions to cations, so they compare only between sites with like neighbours, and to about 0.03 electron. In our tests an imbalance of under 0.2 electron followed the gradient poorly."]}, "run_times": {"this_property": ["r²SCAN single point with electric field gradients (17 atoms, 144 k-points): 22 s on 4 vCPUs (Intel Xeon).", "r²SCAN single point (17 atoms, 144 k-points): 27 s on 4 vCPUs (Intel Xeon).", "Together these used 3.3 vCPU-minutes."]}}